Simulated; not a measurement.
{"formula": "BaHo2CuO5", "space_group": "Pnma", "property": "relaxed structure and ground state", "method": {"name": "revPBE", "program": "our DFT code", "in_general": "The crystal is relaxed with density functional theory in our DFT code, a plane-wave PAW code, using revPBE, a GGA functional, with spin. DFT starts from a learned potential's guess (PET-MAD or PET-OMat) where that lies near the starting structure, and from the starting structure too where the guess goes far. A few collinear magnetic orders are tried wherever a moment survives, and the relaxation keeps the starting symmetry unless such an order lowers it. All this is at 0 K, for perfectly ordered crystals, without zero-point energy, spin–orbit coupling, a Hubbard U or long-range dispersion forces.", "caveats": ["Holding 4f in the core can leave false steps in formation energy against La and Lu, which keep it in the valence. We haven't measured them in revPBE. A frozen 4f shell overstates the lanthanides' contraction. In our r²SCAN tests against measured cells, insulators' volumes were typically 2% too large with Pr or Nd and 1 to 2% too small with Dy to Tm, against 0.5% too large with Y, La or Lu.", "Our PAW files hold the 4f electrons of Ho in the core, as those of a trivalent ion, so its 4f moments and levels are left out unless a method treats that shell by name."]}, "notes": ["Ho is calculated as trivalent, with its 4f electrons held in the core, so their moment and levels are left out. Its PAW file is pslibrary's, regenerated by Quantum ESPRESSO 7.5's atomic code with an added f projector that was set by agreement with VASP.", "Holding 4f in the core can leave false steps in formation energy against La and Lu, which keep it in the valence. We haven't measured them in revPBE. A frozen 4f shell overstates the lanthanides' contraction. In our r²SCAN tests against measured cells, insulators' volumes were typically 2% too large with Pr or Nd and 1 to 2% too small with Dy to Tm, against 0.5% too large with Y, La or Lu."], "structure": {"cell": {"a": 12.272, "b": 5.717, "c": 7.281}, "sites": [["Ba", "4c", 0.0951, 0.25, 0.0671], ["Ho", "4c", 0.2139, 0.25, 0.6115], ["Ho", "4c", 0.4264, 0.25, 0.8962], ["Cu", "4c", 0.3386, 0.25, 0.2787], ["O", "4c", 0.4014, 0.25, 0.5856], ["O", "8d", 0.069, 0.5049, 0.6583], ["O", "8d", 0.2283, 0.0033, 0.3549]], "relaxed_in": "revPBE", "starting_structure": "a measured one from the Crystallography Open Database", "before_relaxation": {"space_group": "Pnma", "cell": {"a": 12.182, "b": 5.663, "c": 7.134}, "sites": [["Ba", "4c", 0.0952, 0.25, 0.0696], ["Ho", "4c", 0.2116, 0.25, 0.6162], ["Ho", "4c", 0.426, 0.25, 0.8957], ["Cu", "4c", 0.3405, 0.25, 0.287], ["O", "4c", 0.3996, 0.25, 0.5806], ["O", "8d", 0.0672, 0.5073, 0.666], ["O", "8d", 0.2278, 0.004, 0.3562]]}}, "values": {"volume_Å3_per_atom": 14.19, "density_g_per_cm3": 7.94, "formation_energy_eV_per_atom": -2.546, "band_gap_eV": 0.87, "least_direct_gap_eV": 0.88, "magnetic_order_without_4f_moments": "antiferromagnetic", "net_spin_moment_without_4f_moments_μB_per_formula_unit": 0.0, "largest_atomic_spin_moment_without_4f_moments_μB": 0.54}, "measured": ["Measured at an unlisted temperature: a = 12.182 Å, b = 5.663 Å and c = 7.134 Å (Salinas-Sanchez et al., Journal of Solid State Chemistry, 1992; COD 1006052). The relaxed volume is 3.8% larger. In the measured cell, the relaxed fractional coordinates put every atom within 0.07 Å of its measured place."], "notes_on_the_results": {"notes": ["Relaxed BaHo₂CuO₅: space group Pnma, 36 atoms in the primitive cell, 14.19 Å³ per atom, 7.94 g/cm³", "Neighbours: Ba has 11 O at 2.62 to 3.33 Å and 2 Cu at 3.34 and 3.36 Å. Ho1 has 7 O at 2.31 to 2.40 Å. Ho2 has 7 O at 2.28 to 2.41 Å and 1 Cu at 2.99 Å. Cu has 5 O (2 at 2.00, 2 at 2.03 and 1 at 2.36 Å) and 2 Ho at 2.87 and 2.99 Å [CuO₅ square pyramid]. O1 has 2 Ho at 2.28 and 2.31 Å, 1 Cu at 2.36 Å and 3 Ba (1 at 2.62 and 2 at 2.86 Å). O2 and O3 have 1 Cu at 2.00 to 2.03 Å, 3 Ho at 2.31 to 2.41 Å and 2 Ba at 3.01 to 3.33 Å. The shortest Ho–Ho distance is 3.33 Å, Ba–Ho 3.62 Å and Ba–Ba 3.82 Å.", "Formation energy: −2.546 eV per atom, from bcc Ba (space group Im-3m), hcp Ho (space group P6_3/mmc), fcc Cu (space group Fm-3m) and O₂ molecules.", "Magnetism: antiferromagnetic, with no net moment. Spins are opposed in half of the Cu–Cu pairs at 5.11 Å and in all at 5.72 Å. The spins form alternating (011) layers, 4.5 Å apart. The moments within atomic spheres, whose radii are about 0.4 of each atom's shortest bond and so grow with it, are Cu ±0.54, O2 ±0.09, O3 ±0.09 μB. Ho's 4f moment is left out, since its 4f electrons are held in the core.", "This is the lowest state found from 14 collinear starts. On the structure relaxed from parallel spins, rougher runs with fewer k-points give the states these energies in meV per Cu, by the share of Cu–Cu pairs that are opposed: this order (half at 5.11 Å, half at 5.85 Å, none at 6.15 Å and all at 7.28 Å), −18.3; half at 5.11 Å, half at 5.85 Å, none at 6.15 Å and none at 7.28 Å, −18.3; none at 5.11 Å, all at 5.85 Å, all at 6.15 Å and none at 7.28 Å, −14.0; half at 5.11 Å, half at 5.85 Å, half at 6.15 Å and all at 7.28 Å, −13.3; all at 5.11 Å, none at 5.85 Å, all at 6.15 Å and none at 7.28 Å, −11.4; parallel, 0. With the full k-points, and relaxed only where that promised a gain, this state lies 18.9 meV per Cu below parallel spins. Relaxing this order promised next to no gain, so its structure is the one to which the parallel start relaxed. The list leaves out further states, from −13.2 up.", "Band gap (revPBE): 0.87 eV, indirect. The least direct gap is 0.88 eV. That is in the zone of the magnetic cell, which is twice as large as the crystal's primitive cell and folds its bands."]}, "run_times": {"this_calculation": ["The learned potential PET-OMat, first guess at the structure, which DFT may not use (36 atoms): 11 s on 4 vCPUs (AMD EPYC).", "Our DFT code, revPBE single point, 9 runs (36 atoms): from 28 s (24 k-points, light settings) to 1.9 min (24 k-points, spin-polarised) on 4 vCPUs (Intel Xeon), summing to 12 min.", "Our DFT code, revPBE single point, 14 runs (spin-polarised): from 11 s (36 atoms, 24 k-points, light settings) to 2.0 min (72 atoms, 48 k-points) on 16 vCPUs, summing to 9.5 min.", "Our DFT code, revPBE relaxation (36 atoms, 40 k-points, spin-polarised, 7 steps): 3.3 min on 16 vCPUs (Intel Xeon).", "Our DFT code, revPBE single point with band energies, 3 runs (72 atoms, 48 k-points, spin-polarised): from 1.8 min (bands at 10 k-points) to 5.9 min (bands at 48 k-points) on 16 vCPUs (AMD EPYC), summing to 10 min.", "Together these used 7.0 vCPU-hours."]}}